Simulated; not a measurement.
{"formula": "ZnTiO3", "space_group": "R3c", "property": "dielectric response", "method": {"name": "r²SCAN perturbation theory, at 0 K", "program": "dft", "known_error": "In our tests against measurements, in r²SCAN, electronic permittivities over 5, in transition metals' compounds, were typically 16% too high (12 crystals), and static ones from 20 to 40 were 16% off (20, mostly measured at room temperature)."}, "notes": ["The indices and the reflectance, at normal incidence, hold well below the gap and above the vibrations, and the polarisability is by Clausius and Mossotti's relation. A single permittivity is a mean over directions, and the single index and the reflectance follow from the mean electronic permittivity. The principal indices are listed lowest first, and the birefringence is their spread.", "Tensors have x along a and y in the plane of a and b, and a Born tensor is that of the atom at its site's listed position, with a row for each direction of the field.", "The listed frequencies are harmonic, at Γ and transverse, with each degenerate set given once. Stability away from Γ wasn't calculated.", "The static permittivity is for a cell that keeps its shape, so it leaves out any part from a piezoelectric strain.", "The remaining notes are on the crystal's structure and ground state.", "A real form can lie above another if it is made at high pressure or temperature. DFT can also misrank two forms, as r²SCAN puts rutile above anatase, and hcp Co above bcc.", "In a wide-gap oxide of Ti, V, Nb, Ta, Mo or W, the gap in r²SCAN is typically 0 to 15% below the measured edge of absorption, by our tests."], "values": {"static_permittivity": 34.0, "electronic_permittivity": 5.53, "ionic_permittivity": 28.5, "refractive_index": 2.35, "principal_refractive_indices": [2.255, 2.398, 2.398], "birefringence": 0.144, "reflectance_below_the_gap": 0.163, "electronic_polarisability_Å3_per_formula_unit": 7.36, "static_permittivity_tensor": [[37.0, 0, 0], [0, 37.0, 0], [0, 0, 28.1]], "electronic_permittivity_tensor": [[5.75, 0, 0], [0, 5.75, 0], [0, 0, 5.08]], "born_charges_e": [{"site": "Zn", "mean": 2.43, "tensor": [[2.53, 0.3, 0], [-0.3, 2.53, 0], [0, 0, 2.24]]}, {"site": "Ti", "mean": 5.64, "tensor": [[5.95, 0.71, 0], [-0.71, 5.95, 0], [0, 0, 5.03]]}, {"site": "O", "mean": -2.69, "tensor": [[-2.02, 0.35, 0.36], [0.33, -3.63, -1.24], [0.35, -1.14, -2.42]]}], "infrared_active_frequencies_cm-1": [148, 153, 212, 247, 271, 278, 314, 342, 426, 448, 572, 578, 592], "permittivity_that_each_adds": [8.08, 2.7, 0.84, 2.19, 1.83, 4.25, 0.14, 6.27, 0.0, 0.2, 1.15, 0.72, 0.12], "other_optical_frequencies_cm-1": [126, 375, 414, 506, 783], "highest_polar_longitudinal_frequency_cm-1": 790}, "measured": ["Measured on ZnTiO3 (R-3): static permittivity 19 (ceramic, at 10 GHz).", "Measured on ZnTiO3 (R-3): static permittivity 21 (ceramic, microwave frequency)."], "structure": {"cell": {"a": 5.084, "c": 13.745}, "sites": [["Zn", "6a", 0, 0, 0], ["Ti", "6a", 0, 0, 0.2206], ["O", "18b", 0.0431, 0.3434, 0.2833]], "relaxed_in": "r²SCAN", "starting_structure": "a calculated one from the Materials Project"}, "ground_state": {"method": "r²SCAN", "program": "dft", "energy_above_hull_meV_per_atom": 35, "magnetic_order": "none"}, "notes_on_the_results": {"notes": ["Of the 28.5 that the ions add to the mean permittivity, 8.08 comes from the vibration at 148 cm⁻¹ (kinetic energy 62% Zn and 34% O), 6.27 from that at 342 cm⁻¹ (84% O) and 4.25 from that at 278 cm⁻¹ (51% Ti and 48% O). The polar vibrations' mean frequency, weighted by what each adds and taken over inverse squares, is 205 cm⁻¹.", "The lowest optical vibration's kinetic energy is 92% Zn, and the highest one's 97% O.", "The remaining notes are on the crystal's structure and ground state.", "Another structure of this formula, one from the Materials Project in space group R-3, lies 26 meV per atom below the crystal."]}, "run_times": {"this_property": ["r²SCAN DFPT Γ-point phonons, permittivity and Born charges with their ground state (10 atoms, 108 k-points, 144-point k-mesh for the field's response in a reduced basis): 2.2 min on 16 vCPUs (Intel Xeon)."]}}